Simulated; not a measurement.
{"property": "formation energy and charge levels of a defect in a 2D semiconductor or insulator", "host": "monolayer phosphorene (black phosphorus)", "formula": "P", "defect": "Ge on a site of P", "symbol": "Ge_P", "series": ["Atoms on a site of P, in monolayer phosphorene, with what is put in changing", "Monolayers with Ge on the site of an atom, with the host changing"], "method": "Plane-wave PAW DFT in our DFT code, on a free-standing monolayer that repeats only in its plane, with no symmetry and no vibrations. r²SCAN+rVV10 made 72 rough relaxations in a cell of 48 sites at one k-point, from different sites, remade bonds, random moves and net spins, and from the lowest neutral shapes among 120 relaxations in the learned potential PET-MAD and in another. r²SCAN+rVV10 relaxed the lowest few at each charge in the main cell of 144 sites at Γ, and HSE06, which has no dispersion here, relaxed the lowest few of those, and each charge's shape at the next. r²SCAN+rVV10 also tried HSE06's lowest. rev-vdW-DF2 relaxed only r²SCAN+rVV10's lowest, or failing that HSE06's. Each of these three functionals has its own lattice, which is held. Forces were brought under 0.025 eV/Å. The charges from −2 to +2 were tried. The screened hybrid is a single point on HSE06's structure. It is r²SCAN with a share of exact exchange that follows the sheet's calculated screening, from 7% at short range to 100% at long range. Spin–orbit coupling is only in the values that name it, which are single points with any moment along the normal. Each listed charge's lowest state in the main cell was tested by our DFT code's search for lower electronic states. A charged cell is corrected to a lone defect by our own form of the dielectric-slab correction (after Komsa and others, Phys. Rev. X 4, 031044), with r²SCAN+rVV10's static polarisabilities and the far atoms' potentials.", "lab_check_and_known_error": "This kind missed its lab check for levels, sites and ionisation energies, and passed it for the type of doping. The levels were measured by tunnelling in Mo and W dichalcogenides on substrates, while these sheets are free, and are themselves uncertain by 0.1 to 0.35 eV. With spin–orbit shifts added, HSE06's one-electron levels missed 21 measured depths by 0.30 eV on average (14% of the gap, against a mark of 10%), mostly by being shallower, and ordered 87% of clearly different pairs rightly. Its charge transition levels missed 12 by 0.29 eV (15%), the screened hybrid's by 0.27 (14%), and both ordered only 55% rightly. HSE06 had the measured type of doping in 24 of 26 cases, and the site, shape or spin in 10 of 14, some of them measured on thicker crystals, and two hosts' ionisation energies missed by 3% on average. Before doubtful measurements were set aside those were 25 of 29, 10 of 15 and, for three hosts, 6%. No formation energy was checked against a measurement. In r²SCAN+rVV10, and mostly in Mo and W dichalcogenides, a cell about twice as large moved formation energies and levels by 0.02 eV on average (under 1% of the mean energy or gap), though a shallow carrier's can move by 0.2. In that functional VASP repeated 49 formation energies to 0.02 eV on average (0.7% of their mean size), and 99 levels to under 0.01 eV (0.3% of the gap). In 59 cases from across this kind, a search with three times the starts found an HSE06 state that was over 0.1 eV lower (4% of a typical gap) at 10 of 195 charges, by up to 0.85 eV, though at none in a Mo or W dichalcogenide.", "definitions": "A defect counts as named while its guests stay near their sites and no other atom leaves its own by most of a bond. Other defects of the same atoms, such as swaps, weren't searched in full. Charge transition levels are thermodynamic, between the lowest shapes and spins found at each charge, and include the weakly screened energy of charging a sheet in vacuum. Of the band gaps, only the screened hybrid's and G₀W₀'s have that energy too, so a level just beyond another method's edge (a negative depth) can be inside a free sheet's gap. The screened hybrid's depths can be a few tenths of an eV too large, as its gap is mostly wider than G₀W₀'s and lacks spin–orbit coupling. A substrate or a dielectric would narrow the gap, and make donors and acceptors shallower. A carrier spreads over the cell if its mean weight on the outer half of the atoms is over 60% of that on all. A charge that is only such a carrier isn't counted, and a method that doesn't hold a charge has no value for its levels. A defect that is positive at mid-gap acts as a donor, and one that is negative as an acceptor, while a neutral one may still be a deep trap. There two charges are given where a level lies within 0.1 eV, and a neutral defect's spread carrier counts as given up. The screening length is 2π times the in-plane polarisability. One-electron levels are Kohn–Sham eigenvalues above that method's valence band, aligned by the far atoms with no charge correction. They're among the ten bands on either side of the last filled one, less those that spread over the cell. Without spin or spin–orbit coupling each holds two electrons. HSE06's solid reservoirs have r²SCAN+rVV10's cells, which are scaled to its own minimum unless they hold layers, chains or molecules. In a limit that is rich in one of the host's elements, the monolayer sets the other's, and no further compound is considered. A method in which the monolayer is unstable against its elements has no such limits. Heights count from the bent sheet, and nearest atoms are in Å from the defect's middle, with z along the normal. Moments are Hirshfeld's. A small v is a vacancy.", "notes": ["At the charge +2, r²SCAN+rVV10 didn't hold a further hole at the defect.", "At the charge -2, r²SCAN+rVV10 didn't hold a further electron at the defect.", "In the screened hybrid the charge +1 is stable over less than 0.15 eV, which is within the method's error."], "host_values": {"lattice_constants_Å": {"HSE06": [3.284, 4.583], "r²SCAN+rVV10": [3.288, 4.587], "rev-vdW-DF2": [3.309, 4.541]}, "bonds_in_HSE06_Å": {"P–P": [2.2, 2.23]}, "band_gap_eV": {"HSE06": 1.6, "screened hybrid": 2.15, "r²SCAN+rVV10": 1.03, "rev-vdW-DF2": 0.78, "r²SCAN+rVV10 with spin–orbit coupling": 1.03, "G₀W₀ from r²SCAN, on HSE06's structure": 2.18}, "valence_band_from_the_vacuum_eV": {"HSE06": -5.46, "screened hybrid": -5.76, "r²SCAN+rVV10": -5.2, "rev-vdW-DF2": -5.16, "r²SCAN+rVV10 with spin–orbit coupling": -5.2}, "static_screening_length_in_r²SCAN+rVV10_Å": 32.4}, "formation_energy_when_neutral_eV": {"from diamond-structure Ge and black P": {"HSE06": 1.02, "r²SCAN+rVV10": 0.91, "rev-vdW-DF2": 0.74}, "with P from the monolayer itself": {"HSE06": 1.03, "r²SCAN+rVV10": 1.0, "rev-vdW-DF2": 0.84}}, "charge_with_the_Fermi_level_at_mid_gap": {"HSE06": "0 or -1", "screened hybrid": "0 or -1", "r²SCAN+rVV10": "0 or -1", "rev-vdW-DF2": "0"}, "charges_stable_within_the_gap": {"HSE06": [0, -1], "screened hybrid": [1, 0, -1]}, "charge_transition_levels": [{"transition": "(+1/0)", "caution": "Some of these results are doubtful; see the notes after them.", "from_the_vacuum_eV": {"HSE06": -5.72, "screened hybrid": -5.72, "r²SCAN+rVV10": -5.45, "rev-vdW-DF2": -5.4, "r²SCAN+rVV10 with spin–orbit coupling": -5.45}, "above_the_valence_band_eV": {"HSE06": -0.26, "screened hybrid": 0.04, "r²SCAN+rVV10": -0.26, "rev-vdW-DF2": -0.24, "r²SCAN+rVV10 with spin–orbit coupling": -0.26}, "below_the_conduction_band_eV": {"HSE06": 1.86, "screened hybrid": 2.11, "r²SCAN+rVV10": 1.29, "rev-vdW-DF2": 1.02, "r²SCAN+rVV10 with spin–orbit coupling": 1.29}, "notes_on_the_results": {"caution": ["The defect overlaps its images, so this value depends on the cell's size. In r²SCAN+rVV10 it moves by -0.30 eV from Γ to the zone's boundary."]}}, {"transition": "(0/-1)", "from_the_vacuum_eV": {"HSE06": -4.66, "screened hybrid": -4.67, "r²SCAN+rVV10": -4.61, "rev-vdW-DF2": -4.63, "r²SCAN+rVV10 with spin–orbit coupling": -4.61}, "above_the_valence_band_eV": {"HSE06": 0.8, "screened hybrid": 1.09, "r²SCAN+rVV10": 0.58, "rev-vdW-DF2": 0.52, "r²SCAN+rVV10 with spin–orbit coupling": 0.58}, "below_the_conduction_band_eV": {"HSE06": 0.79, "screened hybrid": 1.06, "r²SCAN+rVV10": 0.45, "rev-vdW-DF2": 0.26, "r²SCAN+rVV10 with spin–orbit coupling": 0.45}}], "agreement_of_the_methods": "HSE06, r²SCAN+rVV10 and rev-vdW-DF2 agree on the sign of the formation energy from the elements, and span 0.28 eV, or 27% of the largest. HSE06, screened hybrid, r²SCAN+rVV10 and rev-vdW-DF2 agree on its charge at mid-gap, though a level lies close to there. From the vacuum, the 4 functionals' (+1/0) levels span 0.32 eV, or 20% of HSE06's gap. From the vacuum, the 4 functionals' (0/-1) levels span 0.06 eV, or 4% of HSE06's gap.", "states": [{"charge": 1, "method": "HSE06", "net_spin_μB": 0, "structure": "One Ge lies 0.15 Å inwards and 0.21 Å sideways from a site of P, with 3 P at 2.33 Å. The sheet bends by 0.4 Å across the cell.", "Bader_charges_e": ["Ge +0.65"], "one_electron_levels_in_the_gap_eV": {"HSE06": ["0.34: empty, 78% on P, 22% on Ge"], "r²SCAN+rVV10 with spin–orbit coupling": ["0.13 (×2): empty"]}, "charge_correction_eV": 0.57, "nearest_atoms": ["Ge 0.00 0.00 0.60", "P 1.75 1.49 1.01", "P -1.75 1.49 1.01", "P 0.00 -0.72 -1.63", "P 1.64 -2.74 0.55", "P -1.64 -2.74 0.55", "P 3.37 0.06 0.69", "P -3.37 0.06 0.68", "P 1.64 2.48 -1.03", "P -1.64 2.48 -1.03"]}, {"charge": 0, "method": "HSE06", "net_spin_μB": 1, "structure": "One Ge lies 0.07 Å sideways from a site of P, with 3 P at 2.34 (×2) and 2.36 Å. The sheet bends by 0.2 Å across the cell.", "largest_moments_μB": ["Ge 0.39", "P 0.13", "P 0.05", "P 0.05"], "Bader_charges_e": ["Ge +0.60"], "one_electron_levels_in_the_gap_eV": {"HSE06": ["0.72: down, empty, 68% on P, 32% on Ge"], "r²SCAN+rVV10 with spin–orbit coupling": ["0.23: empty"]}, "nearest_atoms": ["Ge 0.00 0.00 0.93", "P 1.76 1.54 1.07", "P -1.76 1.54 1.06", "P 0.00 -0.86 -1.26", "P 3.35 0.04 0.90", "P -3.35 0.04 0.90", "P 1.65 -2.99 0.85", "P -1.65 -2.99 0.85"]}, {"charge": -1, "method": "HSE06", "net_spin_μB": 0, "structure": "One Ge lies 0.32 Å outwards and 0.13 Å sideways from a site of P, with 3 P at 2.39 (×2) and 2.43 Å.", "Bader_charges_e": ["Ge +0.53"], "one_electron_levels_in_the_gap_eV": {"HSE06": ["0.32: filled, 86% on P, 15% on Ge"], "r²SCAN+rVV10 with spin–orbit coupling": ["0.26 (×2): filled"]}, "charge_correction_eV": 0.61, "nearest_atoms": ["Ge 0.00 0.00 1.47", "P 0.00 -0.70 -0.86", "P 1.72 1.65 1.22", "P -1.72 1.65 1.22", "P 3.32 0.17 1.13", "P -3.32 0.17 1.13", "P 1.66 2.39 -0.87", "P -1.66 2.39 -0.87"]}], "lowest_neutral_shapes_of_the_search": [{"method": "r²SCAN+rVV10, roughly, in the small cell", "above_the_lowest_eV": 0.0, "net_spin_μB": 1, "structure": "One Ge lies on a site of P, with 3 P at 2.33 (×2) and 2.37 Å."}, {"method": "r²SCAN+rVV10, roughly, in the small cell", "above_the_lowest_eV": 0.56, "net_spin_μB": 1, "structure": "One P lies 1.08 Å outwards and 0.83 Å sideways from a site of P, with 1 P at 2.14 Å and 1 Ge at 2.27 Å. From it, that site's other neighbours are 1 P at 3.85 Å. One Ge lies 0.69 Å inwards and 0.89 Å sideways from a site of P, with 4 P at 2.27, 2.34, 2.37 and 2.45 Å. Those two sites are 2.21 Å apart, in one plane of atoms. The sheet bends by 0.2 Å across the cell."}, {"method": "r²SCAN+rVV10, roughly, in the small cell", "above_the_lowest_eV": 1.15, "net_spin_μB": 1, "structure": "One P lies 0.33 Å outwards and 1.17 Å sideways from a site of P, with 2 P at 2.27 and 2.29 Å and 1 Ge at 2.33 Å. From it, that site's other neighbours are 1 P at 3.72 Å. One Ge lies 0.09 Å outwards and 1.02 Å sideways from a site of P, with 3 P at 2.33, 2.40 and 2.43 Å. From it, that site's other neighbours are 1 P at 3.57 Å. Those two sites are 2.20 Å apart, in one plane of atoms. The sheet bends by 0.2 Å across the cell."}], "run_times": ["r²SCAN+rVV10 single point in our DFT code (48 atoms): 12 s on 4 vCPUs (AMD EPYC).", "r²SCAN+rVV10 rough relaxations of the search, up to eight in turn, in our DFT code, 14 runs (48 atoms): 64 to 2,167 s each on 4 vCPUs (AMD EPYC, Intel Xeon).", "relaxations with a learned potential, and not DFT (48 atoms): 10 s on one shared H100.", "relaxations with the learned potential PET-MAD, and not DFT (48 atoms): 61 s on 16 vCPUs (Intel Xeon).", "r²SCAN+rVV10 single point in our DFT code, 5 runs (144 atoms): 32 to 77 s each on 16 vCPUs (AMD EPYC, Intel Xeon, Intel Xeon Platinum 8488C).", "r²SCAN+rVV10 relaxation in our DFT code, 5 runs (144 atoms): 171 to 350 s each on 16 vCPUs (AMD EPYC, Intel Xeon).", "HSE06 single point in our DFT code (144 atoms): 13 s on one H200.", "HSE06 relaxation in our DFT code, 6 runs (144 atoms): 10 to 19 s each on one H200.", "HSE06 relaxation in our DFT code (144 atoms): 21 s on one H100.", "HSE06 search for a lower electronic state in our DFT code, 3 runs (144 atoms): 23 to 32 s each on one H200.", "r²SCAN+rVV10 search for a lower electronic state in our DFT code, 3 runs (144 atoms): 156 to 451 s each on 16 vCPUs (Intel Xeon).", "screened hybrid single point in our DFT code (144 atoms): 35 s on one H200.", "screened hybrid single point with a search for a lower electronic state in our DFT code, 3 runs (144 atoms): 36 to 75 s each on one H200.", "rev-vdW-DF2 single point in our DFT code (144 atoms): 20 s on 16 vCPUs (AMD EPYC).", "rev-vdW-DF2 relaxation with a search for a lower electronic state in our DFT code, 3 runs (144 atoms): 74 to 672 s each on 16 vCPUs (AMD EPYC, Intel Xeon).", "r²SCAN+rVV10 spin–orbit single point in our DFT code (144 atoms): 10 s on one H100.", "r²SCAN+rVV10 spin–orbit single point with a search for a lower electronic state in our DFT code, 3 runs (144 atoms): 10 to 21 s each on one H200."]}